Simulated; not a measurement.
{"formula": "Y2TiO5", "space_group": "Pnma", "property": "point defect", "of": {"defect": "Y vacancy", "site": ["Y", "4c", 0.1363, 0.25, 0.5563]}, "method": {"name": "r²SCAN supercell at one k-point, searched from several starting structures in PBEsol, corrected for its size, and set against HSE06's band edges", "program": "VASP 6.6.1, with our DFT code for the band edges and the permittivity, and pydefect 0.10.1 for the correction", "known_error": "This sort of defect wasn't checked systematically, but donors' levels deeper than 0.1 eV were 0.4 eV from measured ones on average, and anion vacancies' 0.6 eV, and localised holes were up to 0.8 eV too deep; formation energies were 0.5 eV off for Schottky and Frenkel pairs, nearly all in halides, and a like calculation of neutral oxygen vacancies was 0.8 eV off."}, "notes": ["At a charge of −1 or above, the vacancy's holes can bond the anions around it in many ways. So further starting structures brought those anions together, or moved one towards the empty site. The most promising new structures, if any, were also relaxed in r²SCAN, and count where it finds them clearly lower. A still lower one isn't ruled out.", "Only the nearest neighbours are listed, so longer bonds may be left out. In such a compound of Ti, HSE06's gap may be too wide as well as too narrow, and the levels' depths err with it. The edges' error also passes into the formation energies of charged states, and of those with a shallow or localised carrier.", "The remaining notes are on the crystal's structure and ground state.", "In a wide-gap oxide of Ti, V, Nb, Ta, Mo or W, the gap in r²SCAN is typically 0 to 15% below the measured edge of absorption, by our tests."], "caution": "Some of these results are doubtful; see the notes after them.", "values": {"host_band_gap_eV": 5.19, "stable_charges": null, "transition_levels": [{"charges": "-1/-2", "above_valence_band_eV": null, "below_conduction_band_eV": null}, {"charges": "-2/-3", "above_valence_band_eV": 1.98, "below_conduction_band_eV": 3.21, "kind": "hole localised at the defect"}], "formation_energy_with_fermi_level_at_valence_band_top_eV": {"+3": 3.18, "+2": 3.78, "+1": 4.67, "-1": null, "-2": 8.64, "-3": 10.62}, "formation_energy_with_fermi_level_in_mid_gap_eV": 2.84, "growth_for_these_energies": {"favours_the_defect": "most", "chemical_potentials_from_elements_at_0_K_eV": {"Y": -8.19}, "in_equilibrium_with": ["O₂ gas at 1000 K and 1 bar", "solid Y₂Ti₂O₇ (structure by analogy)"]}, "opposite_growth": {"chemical_potentials_from_elements_at_0_K_eV": {"Y": -2.22}, "in_equilibrium_with": ["solid Y₂O₃ from the Materials Project", "solid TiO from the Materials Project"], "adds_to_formation_energy_eV": 5.97}, "unpaired_electrons": {"-2": 1, "-3": 0}, "capture_of_a_carrier": {"charge_before": -2, "captures": "electron", "zero_phonon_line_eV": 3.21, "relaxation_energy_eV": 1.17, "mean_phonon_energy_meV": 45, "huang_rhys_factor": 26.0, "classical_barrier_to_nonradiative_capture_eV": 0.88, "emission_peak_if_radiative_eV": 2.03, "emission_width_at_300_K_eV": 0.65}}, "structure": {"cell": {"a": 10.34, "b": 3.687, "c": 11.242}, "sites": [["Y", "4c", 0.1158, 0.25, 0.2232], ["Y", "4c", 0.1363, 0.25, 0.5563], ["Ti", "4c", 0.1735, 0.25, 0.8809], ["O", "4c", 0.0063, 0.25, 0.846], ["O", "4c", 0.2248, 0.25, 0.0429], ["O", "4c", 0.256, 0.25, 0.7299], ["O", "4c", 0.2653, 0.25, 0.3836], ["O", "4c", 0.4944, 0.25, 0.1052]], "relaxed_in": "r²SCAN", "starting_structure": "a calculated one from the Materials Project"}, "ground_state": {"method": "r²SCAN", "program": "our DFT code", "energy_above_hull_meV_per_atom": 0, "magnetic_order": "none"}, "notes_on_the_results": {"notes": ["Charges from +3 to −3 were calculated, in a supercell of 96 atoms whose images lie 10.3 Å apart. There, at one mean-value k-point, away from Γ, VASP relaxed 55 defect structures with PBEsol, and then, with r²SCAN, the best at each charge that the defect held. A relaxation stops, often at its first step in the second functional, once it is predicted to gain under 4 meV more in the first or 8 meV in the second, and that gain is counted. One that runs out of steps may have up to 50 meV left. The size correction (after Kumagai and Oba) uses a static permittivity of 12.9 to 17.0 by axis. Of two sites it is on the one that is lowest at a charge of −3, by 0.16 eV in PBEsol. Its other charges were started only there, and on another site its levels may differ.", "Aligned by the mean electrostatic potential, HSE06's valence-band top lies 0.74 eV below r²SCAN's, and its conduction-band bottom 0.60 eV above r²SCAN's, whose gap is 3.85 eV with the supercell's settings. Unless it is said below, a deep level stays put while those edges move, so its depth changes by that edge's shift.", "The level (−1/−2) isn't given: a further hole may well be held like the one before it, but this method can't show how deeply. At the level (−2/−3) the hole is localised on a single O (one with 3 Y neighbours). Its energy is taken from the orbital that it empties, in the distorted cell with that orbital filled, since r²SCAN would spread it out, and moves with the valence-band top from r²SCAN to HSE06.", "At a charge of −3, its 7 nearest O (at first 2.31 to 2.36 Å away) move by 0.2 to 0.4 Å outwards. At a charge of +1, one O atom nearby moves 2.1 Å, into the empty site, and then has 2 O at 1.48 Å. At a charge of +2, with one unpaired electron and 61% of the atoms' spin on two O, one O atom nearby moves 2.3 Å, into the empty site, and then has 2 O at 1.42 Å. At a charge of +3, one O atom nearby moves 2.1 Å, into the empty site, and then has 2 O at 1.45 to 1.50 Å, and 5 atoms have between them formed 3 O–O bonds of 1.45 to 1.50 Å. At a charge of −2 the defect has the localised hole. 83% of its orbital is on one O. The O's 3 bonds to Y, of 2.19 to 2.27 Å, lengthen by 0.17 Å.", "At a charge of −2 the defect can capture an electron from the conduction-band bottom, which frees 3.21 eV. The atoms then move, by 2.9 amu^½ Å in mass-weighted distance, and give 1.17 eV to phonons, so the emission peaks at 2.03 eV. Of that relaxation, 0.34 eV is the correction for the cell's size, mostly for the ions' polarisation beyond it. The motion and its forces are only those within the cell. By the forces that set off that motion, the phonons' mean energy is 45 meV, and so the Huang–Rhys factor is 26. That makes the band 0.54 eV wide at half its height in the cold, and 0.65 eV at 300 K. The two states' parabolas cross 0.88 eV up, which is the classical barrier to capture without light. Any error in HSE06's gap passes into these energies. Stiff modes rule the phonons' mean energy, so the Huang–Rhys factor is a lower bound. The electron is taken from its band's edge, though by this method it first traps itself in this crystal, by 0.62 eV, which would lower the zero-phonon line by as much. In our tests in GaN, this method's emission peaks were 0.15 to 0.9 eV too low.", "These further numbers aren't settled. A state at a charge of −1 isn't counted, since this method can't put a further, loosely held hole on the same footing as the trapped first one. If it is counted, then by r²SCAN's own states, at +3, +2, +1, 0, −1, −2 and −3, without the trapped one, the metastable (−1/−2) lies 1.43 eV above the valence-band top, and (+1/−2) lies 1.45 eV above the valence-band top.", "By this method a hole also traps itself in the perfect crystal, by 0.65 eV, so no more than the rest of its depth binds it to the defect. Whether a charge more positive than −1 is stable isn't known, since that turns on an energy that this method can't give.", "These numbers aren't settled, and are only for information. The charges that came out stable are +3, +2, +1, −2 and −3. With the Fermi level at the valence-band top, the formation energy came out at 6.14 eV at a charge of 0 and 8.39 eV or less at −1. A bound isn't a run's energy, but that of the next charge with a weakly bound carrier added. Counted from the valence-band top, the runs put the level (+3/+2) at 0.61 eV, the level (+2/+1) at 0.89 eV and the level (+1/−2) at 1.32 eV.", "O₂ is taken as no richer than at 1000 K and 1 bar, and all else is at 0 K. With the Fermi level less than 1.65 eV below the conduction-band bottom its energy is below zero, so it would form until it had pushed the Fermi level back."]}, "run_times": {"this_property": ["Our DFT code, r²SCAN single point (32 atoms, 24 k-points): 18 s on 4 vCPUs (AMD EPYC).", "Our DFT code, HSE06 single point with band energies (32 atoms, 12 k-points, bands at 3 k-points): 1.8 min on 16 vCPUs (AMD EPYC).", "Our DFT code, r²SCAN single point with band energies (32 atoms, 48 k-points, bands at 4 k-points): 40 s on 4 vCPUs (AMD EPYC).", "Our DFT code, r²SCAN DFPT Γ-point phonons, permittivity and Born charges with their ground state (32 atoms, 24 k-points, further k-points of its own for the field's response): 83 s on 16 vCPUs (AMD EPYC).", "pydefect, finite-size charge corrections, 69 runs: 2 to 4 s each on 4 vCPUs, summing to 3.1 min.", "Its runs, timed or not, include those on the perfect crystal, and any on an element, but not those behind its hull of competing phases."]}}